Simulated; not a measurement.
{"formula": "CsCd3Br7", "space_group": "C2/m", "property": "band gap", "method": {"name": "HSE06, without phonons or spin–orbit coupling, but for the values that name the coupling", "program": "dft", "known_error": "In our tests on 31 oxides and halides of Zn, Cd, Ga, In, Ge, Sn or Sb, HSE06's gap was nearly always narrower than the measured one, by 0.55 eV on average."}, "notes": ["Coordinates of k are in the reciprocal axes of the conventional cell."], "caution": "The crystal's structure or ground state is in some doubt; see the notes after the results.", "values": {"band_gap_eV": 3.03, "gap_type": "direct", "valence_top_at": "Γ", "conduction_bottom_at": "Γ", "least_direct_gap_eV": 3.03, "band_gap_with_spin_orbit_eV": 2.99}, "structure": {"cell": {"a": 9.84, "b": 9.865, "c": 6.961, "beta": 82.59}, "sites": [["Cs", "2a", 0, 0, 0], ["Cd", "2b", 0, 0.5, 0], ["Cd", "4h", 0, 0.2898, 0.5], ["Br", "2c", 0, 0, 0.5], ["Br", "4i", 0.3454, 0, 0.6992], ["Br", "8j", 0.157, 0.3035, 0.784]], "relaxed_in": "r²SCAN+rVV10", "starting_structure": "a calculated one from the Alexandria database"}, "ground_state": {"method": "r²SCAN+rVV10", "program": "dft", "energy_above_hull_meV_per_atom": 72, "band_gap_eV": 2.42, "magnetic_order": "none"}, "notes_on_the_results": {"notes": ["The valence bands are as high at a point near k = (0.18, 0, −0.11), to within 0.01 eV.", "The gap with spin–orbit coupling is HSE06's, less the 0.04 eV that the coupling takes from the gap in r²SCAN on this structure.", "The remaining notes are on the crystal's structure and ground state.", "The crystal's strongest bonds, judged by their lengths, formed layers before its relaxation, and now form a three-dimensional network."]}, "run_times": {"this_property": ["HSE06 single point with band energies (11 atoms, 32 k-points, bands at 1 k-point): 11 s on 16 vCPUs (AMD EPYC).", "r²SCAN single point, 2 runs (11 atoms): 7 s (30 k-points) and 14 s (128 k-points) on 4 vCPUs (AMD EPYC).", "r²SCAN single point with band energies (11 atoms, 30 k-points, bands at 75 k-points): 7 s on 16 vCPUs (AMD EPYC).", "r²SCAN single point with band energies, 2 runs (11 atoms, 30 k-points, bands at 15 k-points): 8 to 10 s each on 4 vCPUs (AMD EPYC).", "r²SCAN+SOC single point with band energies (11 atoms, 30 k-points, with a search for the band edges over many further k-points): 9 s on 16 vCPUs (AMD EPYC).", "Together these used 9.8 vCPU-minutes.", "Of these, the runs added for a study of the band edges with spin–orbit coupling (methods run: r²SCAN, r²SCAN+SOC) used 6.9 vCPU-minutes.", "A calculation may also rest on runs that weren't added for it."]}}